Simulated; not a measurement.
{"defect": "N in place of O", "place": "5.5 Å into the amorphous HfO₂ from interface 2, amorphous InGaZn₄O₇ over amorphous HfO₂", "stack": "amorphous HfO₂ on amorphous InGaZn₄O₇", "series": ["N on the O site in a stack of amorphous HfO₂ on amorphous InGaZn₄O₇, by its depth at interface 2, amorphous InGaZn₄O₇ over amorphous HfO₂"], "model": "The clean cell has 263 atoms and is 11.0 × 11.0 Å in the plane. It repeats 14 Å of amorphous InGaZn₄O₇ and 12 Å of amorphous HfO₂, with no vacuum. The periodic stack has 14 Å of amorphous InGaZn₄O₇ and 12 Å of amorphous HfO₂, with two abrupt interfaces and no hydrogen. Both glasses were melted and quenched together, with walls to keep their cations from mixing, on the learned potential NEP89, and then annealed on the learned potential PET-MAD, while a restraint kept the layers from polarising along the normal. This one was chosen from 10 that r²SCAN relaxed, by their energies, gaps, built-in fields and odd coordinations. r²SCAN aged it by keeping whichever of 560 local disturbances lowered it, and relaxed its atoms and its period at a fixed area. It is one model of many possible local structures.", "method": "Plane-wave PAW DFT in our DFT code, with waves that fade out about a cutoff of 510 eV and end at 561, the one k-point (¼, ¼, ¼) and 0.01 eV of Gaussian smearing. The meta-GGA r²SCAN and the screened hybrid HSE06 each relaxed all the atoms, at a fixed lattice. The learned potential PET-MAD, which knows no charge, relaxed 46 starts near this site and proposed 11 forms. Rough neutral single points, and then the relaxed states' orbitals, suggested which charges could be stable with the Fermi level between about -0.1 and 4.1 eV on HSE06's scale below. No charge past ±4 was tried, nor past ±2 in a cell that differs from the clean one only by an O atom or an added H. This case is an exception, as its search went on to +5. r²SCAN relaxed the likeliest forms, and some that were built by rule, with the charge +5, +4, +3, +2, +1, 0 or −1. In each charge that it held, it also relaxed any new form among the lowest two that another learned potential found from those forms and 32 or more distortions. That search had two rounds, whose starts and forms are counted together, repeats included. The second had more and other distortions, and handed up to twice as many forms to r²SCAN. In the end, in the model of the images, one Gaussian and its dipole were replaced, unless that gave a lower energy, by three Gaussian charges of either sign, at the defect's centre and 4 Å above and below it, which add up to its own and are fitted to the far atoms' potential. The forms were then ranked again. HSE06 relaxed the lowest of them and further starts, with the charge +5, +4, +3, +2, +1, 0 or −1. Each charge's lowest state was then solved again, in every functional, with a free spin and a search for lower electronic states. A charge counts only if it stays at the defect. Its periodic images are removed by this study's own solution of Komsa and Pasquarello's model, with a Gaussian charge and a fitted dipole between layers of calculated permittivity, lined up at the far atoms. As a check, HSE06 relaxed each state again in a cell of twice the area, without that search. A layer's band edges are calculated apart, in the same functional on a k-mesh, and lined up by the potential at its inner atoms. They are the bulk material's, and lack a thin layer's confinement, though a monolayer's are those of the lone sheet. A crystal's have r²SCAN's shift from spin–orbit coupling, which nothing else has, and a glass's lie in the tails of its bands. No energy has vibrations or temperature.", "known_errors": "Against 10 measured levels of dangling bonds at Si and SiC under SiO₂, HSE06 was 0.58 eV off on average (28% of the gap). That failed our check, as it did no better between like cases than predicting no change. On Si its +1/0 levels were on average 0.31 eV too low (28%), and its 0/−1 levels 0.13 eV too high (12%). On SiC those of a C adatom over a second-layer C, which may not be the measured centre, were 2.01 eV too high (62%). Against 46 measured levels of main-group defects in bulk crystals, placed in the middle of such stacks' channels, HSE06 gave a value for 43, and was 0.13 eV off on average (7% of the gap). That missed our marks, but beat predicting no change between like cases. Against 24 measured levels of transition metals placed likewise, HSE06 was 0.18 eV off on average (13% of the gap). That passed our check. Against 9 measured levels in insulators, which are less surely assigned, HSE06 gave a value for 7, and was 0.54 eV off on average (8% of the insulator's calculated gap), mostly too low. That missed our marks, but beat predicting no change between like cases. Against 36 measured valence offsets at insulators, HSE06 was 0.73 eV off on average (36% of their size), mostly too low. That missed our marks, but beat predicting no change between like cases. HSE06's isotropic hyperfine couplings were a median of 22% from 9 measured ones. That missed our marks, but beat predicting no change between like cases. A 4×4 k-mesh moved r²SCAN's formation energies of seven defects by up to 0.03 eV (about 1%) in a stack on Si that is 12 Å wide, and a Si vacancy's by 0.18 eV (about 5%) in one of 11 Å. The search for forms had one round unless the method says two, and it can miss a lower one, above all in a glass. After one round, a harder search put some charge over 0.1 eV lower in r²SCAN in 18 of 70 random defects, by 0.55 eV on average (19% of those formation energies) and up to 1.3. After two, a third round did so in 8 of 50 others, by 0.47 eV on average (23% of those formation energies) and up to 1.0. A state with fewer than two unpaired electrons had our DFT code's light search for lower electronic states, and its standard one lowered none of 180 such states. In 139 defects, VASP's r²SCAN levels on the same structures differed by 0.02 eV on average (0.8% of the first layer's HSE06 gap).", "notes": ["In HSE06 these atoms have left their sites in the clean stack, by up to 2.3 Å: in charge +5, O135, Hf146, Hf181, O212 and O237; in charge +4, O135, Hf146 and O212; in charge +3 and +2, Hf146, Hf181 and O212; in charge +1, Hf181 and O212. The energies and levels of such a charge include that rearrangement.", "In charge +5 and +4 the atoms ended in different forms in HSE06 and r²SCAN, so part of their difference is one of structure.", "In HSE06's charge +5, +4, +3 and +2 the stack has rebonded well beyond the defect, and an atom over 5 Å away has moved by over 1 Å. Its energy and levels include that rearrangement.", "In a cell of twice the area, charge +1 relaxed to other bonds, which is part of its change there.", "In HSE06's charge +5, +4, +3 and +2 the atoms that have moved or rebonded reach nearly or right across the cell, so that form may need its own periodic images. ", "The defect may have further levels in its own layer's wider gap, since a charge whose orbital lies in the bands of amorphous InGaZn₄O₇ can't be kept on it here.", "In HSE06 the valence band of amorphous HfO₂ reaches into the gap of amorphous InGaZn₄O₇, to 0.14 eV, so a level or a Fermi level under that lies in that band.", "At a level outside the gap of amorphous InGaZn₄O₇, one of the two charges would in time give its carrier to those bands. It stays at the defect here, since this thin cell's gap is wider or its own atoms hold it."], "conventions": "Edges, levels and orbitals count from each functional's own valence edge of amorphous InGaZn₄O₇, where that layer comes nearest to the defect. A formation energy has the Fermi level there, and exchanges atoms with N₂ molecules and O₂ molecules. Atoms keep their numbers in the clean stack. The near atoms' places count from the defect's centre, with z across the layers. Each is at its periodic image nearest that, so a bond may cross the cell's edge. An IAO charge is an atom's charge in our DFT code's intrinsic atomic orbitals. A distortion includes any shift of whole layers against each other, which so small a cell can exaggerate.", "the_site_in_the_clean_stack_in_HSE06": {"atoms": [{"atom": "O72", "bonds_angstrom": ["Hf 2.087", "Hf 2.104", "Hf 2.139", "Hf 2.323"], "bond_angles_degrees": [97.9, 101.1, 105.9, 106.6, 112.2, 132.7], "iao_charge": -0.75}]}, "band_edges_eV": {"HSE06": {"amorphous InGaZn₄O₇": {"valence": 0.0, "conduction": 2.47}, "amorphous HfO₂": {"valence": 0.14, "conduction": 5.69}}, "HISS": {"amorphous InGaZn₄O₇": {"valence": 0.0, "conduction": 3.4}, "amorphous HfO₂": {"valence": 0.12, "conduction": 6.48}}, "TASK": {"amorphous InGaZn₄O₇": {"valence": 0.0, "conduction": 2.25}, "amorphous HfO₂": {"valence": -0.06, "conduction": 5.26}}, "r²SCAN": {"amorphous InGaZn₄O₇": {"valence": 0.0, "conduction": 1.32}, "amorphous HfO₂": {"valence": 0.01, "conduction": 4.45}}}, "lowest held charges as the Fermi level rises through the gap of amorphous InGaZn₄O₇": {"HSE06": ["+5", "+4", "+2", "−1"], "HISS": ["+5", "+4", "−1"], "TASK": ["+5", "+3", "−1"], "r²SCAN": ["+5", "+4", "+3", "+2"]}, "charge_transition_levels": [{"charges": "+5/+4", "eV": {"HSE06": 2.13, "HISS": 2.53, "TASK": 1.42, "r²SCAN": 1.19}, "against amorphous InGaZn₄O₇": {"in the gap": ["HSE06", "HISS", "TASK", "r²SCAN"]}, "in_HSE06": {"both_charges_can_be_the_lowest": true, "mass_weighted_distortion_angstrom_root_u": 11.4, "note": "The two charges differ in their bonds, so the distortion and any relaxation energy include that rebonding, which may have a barrier.", "from the edges of amorphous InGaZn₄O₇, eV": {"over_valence": 2.13, "under_conduction": 0.34}, "from the edges of amorphous HfO₂, eV": {"over_valence": 1.99, "under_conduction": 3.56}, "at the fixed atoms of charge +4": {"vertical_level_eV": 0.45, "relaxation_energy_eV": 1.68}}}, {"charges": "+4/+3", "eV": {"HSE06": 2.4, "HISS": 2.9, "TASK": 1.04, "r²SCAN": 1.21}, "against amorphous InGaZn₄O₇": {"in the gap": ["HSE06", "HISS", "TASK", "r²SCAN"]}, "in_HSE06": {"both_charges_can_be_the_lowest": false, "mass_weighted_distortion_angstrom_root_u": 33.0, "note": "The two charges differ in their bonds, so the distortion and any relaxation energy include that rebonding, which may have a barrier.", "from the edges of amorphous InGaZn₄O₇, eV": {"over_valence": 2.4, "under_conduction": 0.07}, "from the edges of amorphous HfO₂, eV": {"over_valence": 2.26, "under_conduction": 3.29}, "at the fixed atoms of charge +3": {"vertical_level_eV": -0.23, "relaxation_energy_eV": 2.63}}}, {"charges": "+4/+2", "eV": {"HSE06": 2.27, "HISS": 2.79, "TASK": 1.38, "r²SCAN": 1.24}, "against amorphous InGaZn₄O₇": {"in the gap": ["HSE06", "HISS", "TASK", "r²SCAN"]}, "in_HSE06": {"both_charges_can_be_the_lowest": true, "mass_weighted_distortion_angstrom_root_u": 33.7, "note": "The two charges differ in their bonds, so the distortion and any relaxation energy include that rebonding, which may have a barrier.", "from the edges of amorphous InGaZn₄O₇, eV": {"over_valence": 2.27, "under_conduction": 0.2}, "from the edges of amorphous HfO₂, eV": {"over_valence": 2.13, "under_conduction": 3.42}}}, {"charges": "+3/+2", "eV": {"HSE06": 2.14, "HISS": 2.68, "TASK": 1.71, "r²SCAN": 1.27}, "against amorphous InGaZn₄O₇": {"in the gap": ["HSE06", "HISS", "TASK", "r²SCAN"]}, "in_HSE06": {"both_charges_can_be_the_lowest": false, "mass_weighted_distortion_angstrom_root_u": 11.1, "note": "The two charges differ in their bonds, so the distortion and any relaxation energy include that rebonding, which may have a barrier.", "note_on_the_distortion": "Its largest move is Ga3's, about 11 Å from the defect, and may be a rearrangement of the stack's own. The atoms within 5 Å of the defect give 7.3 Å√u.", "from the edges of amorphous InGaZn₄O₇, eV": {"over_valence": 2.14, "under_conduction": 0.33}, "from the edges of amorphous HfO₂, eV": {"over_valence": 2.01, "under_conduction": 3.55}, "at the fixed atoms of charge +2": {"vertical_level_eV": 0.65, "relaxation_energy_eV": 1.49}}}, {"charges": "+2/+1", "eV": {"HSE06": 2.56, "HISS": 3.07, "TASK": 1.86, "r²SCAN": 1.64}, "against amorphous InGaZn₄O₇": {"over the conduction edge": ["HSE06", "r²SCAN"], "in the gap": ["HISS", "TASK"]}, "in_HSE06": {"both_charges_can_be_the_lowest": false, "mass_weighted_distortion_angstrom_root_u": 32.8, "note": "The two charges differ in their bonds, so the distortion and any relaxation energy include that rebonding, which may have a barrier.", "from the edges of amorphous InGaZn₄O₇, eV": {"over_valence": 2.56, "under_conduction": -0.09}, "from the edges of amorphous HfO₂, eV": {"over_valence": 2.42, "under_conduction": 3.13}, "at the fixed atoms of charge +1": {"vertical_level_eV": 0.21, "relaxation_energy_eV": 2.35}}}, {"charges": "+2/−1", "eV": {"HSE06": 2.29, "HISS": 2.79, "TASK": 1.27, "r²SCAN": 1.34}, "against amorphous InGaZn₄O₇": {"in the gap": ["HSE06", "HISS", "TASK"], "over the conduction edge": ["r²SCAN"]}, "in_HSE06": {"both_charges_can_be_the_lowest": true, "mass_weighted_distortion_angstrom_root_u": 46.8, "note": "The two charges differ in their bonds, so the distortion and any relaxation energy include that rebonding, which may have a barrier.", "from the edges of amorphous InGaZn₄O₇, eV": {"over_valence": 2.29, "under_conduction": 0.19}, "from the edges of amorphous HfO₂, eV": {"over_valence": 2.15, "under_conduction": 3.41}}}, {"charges": "+1/0", "eV": {"HSE06": 2.71, "HISS": 3.15, "TASK": 1.22, "r²SCAN": 1.58}, "against amorphous InGaZn₄O₇": {"over the conduction edge": ["HSE06", "r²SCAN"], "in the gap": ["HISS", "TASK"]}, "in_HSE06": {"both_charges_can_be_the_lowest": false, "mass_weighted_distortion_angstrom_root_u": 29.7, "note": "The two charges differ in their bonds, so the distortion and any relaxation energy include that rebonding, which may have a barrier.", "from the edges of amorphous InGaZn₄O₇, eV": {"over_valence": 2.71, "under_conduction": -0.24}, "from the edges of amorphous HfO₂, eV": {"over_valence": 2.57, "under_conduction": 2.98}, "eV in a cell of twice the area": 2.63}}, {"charges": "0/−1", "eV": {"HSE06": 1.59, "HISS": 2.14, "TASK": 0.74, "r²SCAN": 0.8}, "against amorphous InGaZn₄O₇": {"in the gap": ["HSE06", "HISS", "TASK", "r²SCAN"]}, "in_HSE06": {"both_charges_can_be_the_lowest": false, "from the edges of amorphous InGaZn₄O₇, eV": {"over_valence": 1.59, "under_conduction": 0.89}, "from the edges of amorphous HfO₂, eV": {"over_valence": 1.45, "under_conduction": 4.11}, "at the fixed atoms of charge 0": {"vertical_level_eV": 2.98, "relaxation_energy_eV": 1.39}, "at the fixed atoms of charge −1": {"vertical_level_eV": 0.39, "relaxation_energy_eV": 1.19}, "eV in a cell of twice the area": 1.58}}], "U = E(q+1) + E(q−1) − 2E(q), in eV, by q": {"+4": {"r²SCAN": 0.03}, "+3": {"HSE06": -0.25, "HISS": -0.22, "TASK": 0.67, "r²SCAN": 0.05}, "+2": {"HSE06": 0.42, "HISS": 0.39, "TASK": 0.15}, "+1": {"HSE06": 0.15, "HISS": 0.08, "TASK": -0.64, "r²SCAN": -0.06}, "0": {"HSE06": -1.13, "HISS": -1.01, "TASK": -0.48, "r²SCAN": -0.78}}, "charge_states": [{"charge": "+5", "formation_energy_eV": {"HSE06": -6.29, "HISS": -8.51, "r²SCAN": -1.34}, "in_HSE06": {"net_spin_moment_mu_B": 0, "atoms": [{"atom": "N264", "bonds_angstrom": {"O135": 1.222, "O237": 1.257}, "bond_angles_degrees": [110.4], "iao_charge": 0.32}, {"atom": "Ga9", "bonds_angstrom": {"O92": 1.839, "O91": 1.84, "O83": 1.844, "O122": 1.857}, "bond_angles_degrees": [100.8, 103.8, 108.0, 109.4, 115.5, 117.8], "iao_charge": 0.98, "iao_charge_in_the_clean_stack": 0.96}, {"atom": "O241", "bonds_angstrom": {"Zn32": 2.022, "Hf167": 2.046, "Hf169": 2.252, "Hf176": 2.578}, "bond_angles_degrees": [81.6, 83.0, 102.2, 114.0, 116.6, 143.8], "iao_charge": -0.92, "iao_charge_in_the_clean_stack": -0.92}, {"atom": "Zn24", "bonds_angstrom": {"O84": 1.958, "O129": 1.988, "O236": 2.076, "O78": 2.137}, "bond_angles_degrees": [85.4, 87.2, 95.5, 99.1, 107.7, 156.6], "iao_charge": 1.5, "iao_charge_in_the_clean_stack": 1.5}, {"atom": "O68", "bonds_angstrom": {"Zn36": 1.927, "Zn29": 1.936, "In20": 2.09}, "bond_angles_degrees": [93.6, 94.1, 127.9], "iao_charge": -1.17, "iao_charge_in_the_clean_stack": -1.2}, {"atom": "Zn29", "bonds_angstrom": {"O191": 1.856, "O68": 1.936, "O116": 2.046, "O122": 2.148}, "bond_angles_degrees": [86.7, 97.1, 102.9, 113.0, 114.9, 138.6], "iao_charge": 1.48, "iao_charge_in_the_clean_stack": 1.49}, {"atom": "O243", "bonds_angstrom": {"Hf175": 2.007, "Hf174": 2.115, "Hf150": 2.346}, "bond_angles_degrees": [98.4, 99.6, 136.2], "iao_charge": -0.87, "iao_charge_in_the_clean_stack": -0.95}, {"atom": "Zn30", "bonds_angstrom": {"O134": 1.891, "O226": 2.032, "O126": 2.084, "O263": 2.233}, "bond_angles_degrees": [77.1, 78.3, 95.5, 107.0, 117.7, 162.9], "iao_charge": 1.51, "iao_charge_in_the_clean_stack": 1.5}], "new_bonds_angstrom": {"Ga3–O67": 2.1, "Zn24–O78": 2.14, "Zn30–O263": 2.23, "Zn54–O120": 1.96, "Zn60–O74": 2.2, "Zn64–O97": 2.27, "O80–Hf167": 2.03, "O82–Hf176": 2.14, "O125–Hf181": 2.32, "O135–N264": 1.22, "O136–Hf164": 2.41, "O141–Hf177": 2.7, "Hf146–O255": 2.03, "Hf149–O227": 2.12, "Hf150–O243": 2.35, "Hf151–O231": 2.24, "Hf155–O202": 2.55, "Hf158–O210": 2.27, "Hf165–O212": 2.22, "Hf176–O241": 2.58, "Hf179–O188": 2.32, "Hf179–O198": 2.19, "Hf180–O214": 2.24, "Hf181–O199": 2.15, "Hf181–O213": 2.29, "O237–N264": 1.26}, "broken_bonds_angstrom": {"Ga9–O241": 3.21, "Zn24–O68": 2.95, "Zn29–O243": 2.45, "Zn30–O231": 2.38, "Zn36–O243": 2.4, "Zn37–O210": 3.19, "Zn54–O69": 3.12, "Zn54–O206": 2.86, "Zn54–O255": 3.52, "Zn60–O223": 2.53, "O70–Hf153": 3.34, "O70–Hf157": 3.16, "O80–Hf159": 3.2, "O114–Hf165": 3.49, "O135–Hf149": 3.67, "O135–Hf166": 3.67, "Hf144–O212": 4.29, "Hf146–O212": 5.02, "Hf147–O229": 3.09, "Hf150–O196": 3.27, "Hf155–O186": 3.47, "Hf160–O227": 3.05, "Hf177–O260": 3.77, "Hf178–O237": 3.45, "Hf179–O237": 3.71, "Hf181–O251": 3.54}, "largest_move_of_a_host_atom_angstrom": {"within 5 Å": 2.35, "beyond": 1.34}, "localised_orbitals": [{"eV": 3.17, "spin": "both", "filling": 0.0, "share_on_the_near_atoms": 0.95, "largest_shares": {"N264": 0.46, "O135": 0.22, "O237": 0.18}}], "included_correction_for_periodic_images_eV": 1.04, "near_atoms_angstrom": {"N264": [-0.17, -1.11, 0.52], "O135": [-1.19, -0.45, 0.39], "O237": [-1.01, 1.69], "Hf164": [-1.74, 0.21, -1.71], "O233": [-1.09, -2.2], "O258": [2.53, 0.35, -0.07], "O224": [0.07, 1.81, 1.9], "O184": [-2.04, 1.72, -0.22], "O194": [0.78, 2.53, -0.57], "Hf181": [2.15, -1.04, -1.55], "Hf178": [1.97, 1.92, 0.99], "O212": [2.32, -2.09, 0.35], "Hf146": [-1.11, 0.46, 2.97], "O77": [-0.88, 1.76, -2.61], "Hf153": [-0.84, 3.24], "O219": [-2.34, -1.8, -1.88], "O108": [0.34, -0.55, 4.19], "Hf176": [4.47, -2.41, -3.15], "Hf167": [2.46, -2.78, -5.47], "O263": [-3.63, 1.12, 5.41], "Hf175": [1.18, 3.35, -6.01], "O241": [4.34, -2.02, -5.7], "Zn32": [3.97, -0.13, -6.31], "Hf169": [-4.47, -2.53, -5.55], "Hf150": [3.55, 5.24, -4.63], "O129": [1.31, -3.17, -7.18], "O236": [0.03, 4.92, -6.35], "O243": [3.09, 3.82, -6.44], "O78": [-1.44, -3.73, -7.24], "O191": [3.34, -4.53, -6.22], "Hf174": [4.94, 2.8, -6.51], "O126": [-2.92, 1.91, 7.93], "Zn30": [-4.67, 2.4, 6.91], "O226": [5.44, 0.59, 7.17], "Zn24": [0.33, -4.74, -7.91], "O91": [-4.56, -3.33, -7.62], "O92": [4.7, -0.81, -8.34], "Zn36": [2.93, 3.12, -8.72], "Zn29": [3.6, -5.28, -7.9], "O134": [-5.43, 3.88, 7.81], "Ga9": [5.23, -2.53, -8.74], "O122": [3.74, -3.55, -9.17], "O116": [5.22, 4.48, -8.05], "O84": [-0.48, 5.13, -9.29], "O68": [2.55, 4.91, -9.31], "O83": [-4.8, -2.48, -10.31], "In20": [3.47, -5.01, -10.83]}}, "higher_forms_without_the_electronic_search": {"HSE06": [{"eV_higher": 0.11, "net_spin_moment_mu_B": 0, "new_bonds_angstrom": {"Ga3–O67": 2.11, "Zn54–O120": 1.97, "Zn60–O74": 2.2, "O80–Hf167": 2.05, "O82–Hf176": 2.11, "O125–Hf181": 2.6, "O135–N264": 1.21, "O136–Hf164": 2.36, "O141–Hf177": 2.75, "Hf146–O255": 2.02, "Hf149–O227": 2.16, "Hf150–O243": 2.48, "Hf151–O231": 2.27, "Hf155–O202": 2.54, "Hf158–O210": 2.26, "Hf159–O212": 2.32, "Hf176–O241": 2.53, "Hf179–O188": 2.26, "Hf179–O198": 2.21, "Hf180–O214": 2.28, "Hf181–O199": 2.14, "Hf181–O213": 2.33, "Hf181–N264": 2.83, "O237–N264": 1.28}, "broken_bonds_angstrom": {"Ga9–O241": 3.26, "Zn29–O243": 2.47, "Zn37–O210": 3.2, "Zn54–O69": 3.15, "Zn54–O206": 2.83, "Zn54–O255": 3.52, "Zn60–O223": 2.53, "O70–Hf153": 3.3, "O70–Hf157": 3.14, "O80–Hf159": 3.32, "O114–Hf165": 3.32, "O135–Hf146": 2.84, "O135–Hf149": 3.56, "O135–Hf166": 3.75, "Hf144–O212": 3.66, "Hf146–O212": 5.0, "Hf147–O229": 3.12, "Hf150–O196": 3.24, "Hf155–O186": 3.47, "Hf160–O227": 3.08, "Hf177–O260": 3.7, "Hf178–O237": 3.23, "Hf179–O237": 3.61, "Hf181–O251": 3.45}}], "r²SCAN": [{"eV_higher": 0.04, "net_spin_moment_mu_B": 0, "new_bonds_angstrom": {"Zn54–O120": 1.96, "O80–Hf167": 2.05, "O82–Hf176": 2.12, "O125–Hf181": 2.6, "O135–N264": 1.23, "O136–Hf164": 2.38, "O141–Hf177": 2.74, "Hf146–O255": 2.03, "Hf149–O227": 2.17, "Hf150–O243": 2.49, "Hf151–O231": 2.28, "Hf155–O202": 2.55, "Hf158–O210": 2.26, "Hf159–O212": 2.33, "Hf176–O241": 2.57, "Hf179–O188": 2.26, "Hf179–O198": 2.22, "Hf180–O214": 2.28, "Hf181–O199": 2.15, "Hf181–O213": 2.32, "Hf181–N264": 2.81, "O237–N264": 1.3}, "broken_bonds_angstrom": {"Ga9–O241": 3.24, "Zn29–O243": 2.47, "Zn37–O210": 3.2, "Zn54–O69": 3.16, "Zn54–O206": 2.83, "Zn54–O255": 3.53, "Zn60–O223": 2.51, "O70–Hf153": 3.28, "O70–Hf157": 3.12, "O80–Hf159": 3.31, "O114–Hf165": 3.32, "O135–Hf146": 2.85, "O135–Hf149": 3.55, "O135–Hf166": 3.75, "Hf144–O212": 3.64, "Hf146–O212": 4.98, "Hf147–O229": 3.13, "Hf150–O196": 3.24, "Hf155–O186": 3.49, "Hf160–O227": 3.08, "Hf177–O260": 3.68, "Hf178–O237": 3.19, "Hf179–O237": 3.58, "Hf181–O251": 3.45}}]}}, {"charge": "+4", "formation_energy_eV": {"HSE06": -4.16, "HISS": -5.98, "r²SCAN": -0.15}, "in_HSE06": {"net_spin_moment_mu_B": 1, "atoms": [{"atom": "N264", "bonds_angstrom": {"O135": 1.309, "O237": 1.363, "Hf181": 2.625, "Hf178": 2.822}, "bond_angles_degrees": [76.9, 86.4, 105.7, 115.0, 126.0, 133.1], "iao_charge": 0.07}, {"atom": "Ga9", "bonds_angstrom": {"O92": 1.834, "O91": 1.837, "O83": 1.844, "O122": 1.857}, "bond_angles_degrees": [101.1, 104.0, 108.2, 109.0, 114.9, 118.2], "iao_charge": 0.98, "iao_charge_in_the_clean_stack": 0.96}, {"atom": "O241", "bonds_angstrom": {"Zn32": 2.021, "Hf167": 2.048, "Hf169": 2.278, "Hf176": 2.524}, "bond_angles_degrees": [82.0, 85.0, 103.2, 114.0, 116.6, 142.6], "iao_charge": -0.93, "iao_charge_in_the_clean_stack": -0.92}, {"atom": "Zn24", "bonds_angstrom": {"O84": 1.97, "O129": 1.994, "O236": 2.068, "O78": 2.133}, "bond_angles_degrees": [85.9, 87.4, 95.5, 98.2, 107.3, 157.1], "iao_charge": 1.5, "iao_charge_in_the_clean_stack": 1.5}, {"atom": "O68", "bonds_angstrom": {"Zn36": 1.934, "Zn29": 1.942, "In20": 2.086}, "bond_angles_degrees": [92.9, 95.4, 128.3], "iao_charge": -1.17, "iao_charge_in_the_clean_stack": -1.2}, {"atom": "Zn37", "bonds_angstrom": {"O117": 1.966, "O137": 1.995, "O220": 2.04, "O127": 2.071}, "bond_angles_degrees": [97.7, 105.2, 105.9, 111.3, 113.3, 121.6], "iao_charge": 1.48, "iao_charge_in_the_clean_stack": 1.5}, {"atom": "O210", "bonds_angstrom": {"Hf175": 1.983, "Hf182": 2.069, "Hf158": 2.252}, "bond_angles_degrees": [98.4, 105.0, 147.3], "iao_charge": -0.77, "iao_charge_in_the_clean_stack": -0.84}, {"atom": "Zn54", "bonds_angstrom": {"O260": 1.833, "O99": 1.923, "O120": 1.974}, "bond_angles_degrees": [115.0, 117.5, 127.4], "iao_charge": 1.5, "iao_charge_in_the_clean_stack": 1.54}], "new_bonds_angstrom": {"Ga3–O67": 2.13, "Zn24–O78": 2.13, "Zn30–O263": 2.27, "Zn54–O120": 1.97, "Zn60–O74": 2.22, "Zn64–O97": 2.26, "O80–Hf167": 2.04, "O82–Hf176": 2.12, "O125–Hf181": 2.77, "O135–N264": 1.31, "O136–Hf164": 2.69, "O141–Hf177": 2.67, "Hf146–O255": 2.1, "Hf149–O227": 2.18, "Hf150–O243": 2.48, "Hf151–O231": 2.33, "Hf155–O202": 2.57, "Hf158–O210": 2.25, "Hf159–O212": 2.26, "Hf176–O241": 2.52, "Hf178–N264": 2.82, "Hf179–O188": 2.3, "Hf179–O198": 2.21, "Hf180–O214": 2.3, "Hf181–O199": 2.17, "Hf181–O213": 2.35, "Hf181–N264": 2.62, "O237–N264": 1.36}, "broken_bonds_angstrom": {"Ga9–O241": 3.29, "Zn24–O68": 2.92, "Zn37–O210": 3.22, "Zn54–O69": 3.06, "Zn54–O206": 2.76, "Zn54–O255": 3.59, "Zn60–O223": 2.52, "O70–Hf153": 3.32, "O70–Hf157": 3.1, "O80–Hf159": 3.3, "O114–Hf165": 3.31, "O135–Hf149": 3.66, "O135–Hf166": 3.77, "Hf144–O212": 3.57, "Hf146–O212": 4.8, "Hf147–O229": 3.11, "Hf150–O196": 3.23, "Hf155–O186": 3.47, "Hf160–O227": 3.03, "Hf177–O260": 3.68, "Hf178–O237": 2.84, "Hf179–O237": 3.39, "Hf181–O251": 3.41}, "largest_move_of_a_host_atom_angstrom": {"within 5 Å": 1.74, "beyond": 1.28}, "hirshfeld_spins": {"N264": 0.55, "O135": 0.23, "O237": 0.1}, "hyperfine_couplings_MHz": [{"atom": "N264", "isotope": "N-14", "isotropic": 39.8, "principal_values": [-0.1, 1.9, 117.5]}, {"atom": "O135", "isotope": "O-17", "isotropic": -25.5, "principal_values": [-108.4, 14.7, 17.1]}, {"atom": "O237", "isotope": "O-17", "isotropic": -14.0, "principal_values": [-45.5, 0.5, 3.1]}, {"atom": "Hf152", "isotope": "Hf-177", "isotropic": 27.1, "principal_values": [25.4, 25.8, 30.2]}], "localised_orbitals": [{"eV": 1.05, "spin": "up", "filling": 1.0, "share_on_the_near_atoms": 0.96, "largest_shares": {"N264": 0.45, "O135": 0.26, "O237": 0.12}}, {"eV": 4.42, "spin": "down", "filling": 0.0, "share_on_the_near_atoms": 0.67, "largest_shares": {"N264": 0.33, "O135": 0.13, "O237": 0.06}}], "included_correction_for_periodic_images_eV": 0.57, "near_atoms_angstrom": {"N264": [0.25, -0.47], "O135": [-1.06, -0.45, 0.45], "O237": [0.65, -0.72, 1.68], "Hf164": [-1.68, 0.24, -1.56], "O233": [0.16, -1.06, -2.26], "O224": [0.07, 1.87, 1.88], "Hf181": [1.97, -1.12, -1.46], "O258": [2.69, 0.11, -0.01], "O184": [-2.05, 1.76, -0.15], "O194": [0.81, 2.53, -0.55], "Hf178": [1.95, 1.71, 0.97], "O212": [1.51, -2.59, 0.0], "Hf146": [-1.07, 0.34, 2.8], "O77": [-0.85, 1.73, -2.58], "Hf153": [-0.81, 3.25], "O219": [-2.33, -1.75, -1.88], "Hf158": [1.04, 2.87, -2.66], "O108": [-0.53, 4.21], "Hf182": [1.02, -0.05, -4.14], "O210": [0.78, 1.93, -4.69], "Hf176": [4.54, -2.29, -3.13], "O117": [2.02, -0.39, -5.96], "O120": [-2.33, -3.58, 4.89], "Hf167": [2.46, -2.76, -5.39], "O99": [0.11, 4.93, 4.63], "Hf175": [1.21, 3.37, -5.98], "O260": [-2.97, 4.23, 4.88], "O127": [-0.81, -0.34, -7.08], "O241": [4.34, -1.97, -5.62], "Zn32": [3.97, -0.09, -6.27], "Zn54": [-1.71, -5.45, 4.78], "Hf169": [-4.45, -2.51, -5.55], "Zn37": [1.09, 0.39, -7.5], "O129": [1.34, -3.17, -7.16], "O236": [0.05, 4.94, -6.35], "O78": [-1.41, -3.72, -7.25], "O220": [1.12, 2.39, -7.87], "Zn24": [0.35, -4.73, -7.9], "O137": [1.7, -0.65, -9.09], "O91": [-4.55, -3.33, -7.62], "O92": [4.7, -0.81, -8.34], "Zn36": [2.94, 3.14, -8.66], "Zn29": [3.59, -5.26, -7.84], "Ga9": [5.24, -2.52, -8.74], "O122": [3.74, -3.55, -9.15], "O84": [-0.46, 5.13, -9.28], "O68": [2.55, 4.93, -9.27], "O83": [-4.81, -2.47, -10.32], "In20": [3.47, -4.99, -10.8]}}, "higher_forms_without_the_electronic_search": {"HSE06": [{"eV_higher": 0.06, "net_spin_moment_mu_B": 1, "new_bonds_angstrom": {"Ga3–O67": 2.13, "Zn24–O78": 2.13, "Zn30–O263": 2.26, "Zn54–O120": 1.97, "Zn60–O74": 2.27, "Zn64–O97": 2.26, "O80–Hf167": 2.03, "O82–Hf176": 2.14, "O125–Hf181": 2.47, "O135–N264": 1.32, "O136–Hf164": 2.66, "O141–Hf177": 2.69, "Hf146–O255": 2.12, "Hf149–O227": 2.13, "Hf150–O243": 2.37, "Hf151–O231": 2.33, "Hf155–O202": 2.56, "Hf158–O210": 2.26, "Hf165–O212": 2.14, "Hf176–O241": 2.58, "Hf179–O188": 2.38, "Hf179–O198": 2.19, "Hf180–O214": 2.26, "Hf181–O199": 2.21, "Hf181–O213": 2.3, "Hf181–N264": 2.68, "O237–N264": 1.35}, "broken_bonds_angstrom": {"Ga9–O241": 3.23, "Zn24–O68": 2.97, "Zn29–O243": 2.45, "Zn37–O210": 3.21, "Zn54–O69": 2.96, "Zn54–O206": 2.63, "Zn54–O255": 3.59, "O70–Hf153": 3.33, "O70–Hf157": 3.11, "O80–Hf159": 3.16, "O114–Hf165": 3.47, "O135–Hf149": 3.8, "O135–Hf166": 3.81, "Hf144–O212": 4.32, "Hf146–O212": 4.87, "Hf147–O229": 3.08, "Hf150–O196": 3.25, "Hf155–O186": 3.46, "Hf160–O227": 2.97, "Hf177–O260": 3.72, "Hf178–O237": 3.2, "Hf179–O237": 3.49, "Hf181–O251": 3.47}}], "r²SCAN": [{"eV_higher": 0.07, "net_spin_moment_mu_B": 1, "new_bonds_angstrom": {"Zn45–O108": 2.18, "Zn54–O120": 1.99, "O80–Hf167": 2.28, "O82–Hf176": 2.52, "O125–Hf181": 2.47, "O135–N264": 1.29, "O136–Hf164": 2.6, "O141–Hf177": 2.8, "Hf146–O255": 2.22, "Hf149–O227": 2.27, "Hf151–O231": 2.35, "Hf155–O202": 2.39, "Hf158–O210": 2.34, "Hf164–N264": 2.34, "Hf176–O241": 2.68, "Hf179–O198": 2.37, "Hf180–O214": 2.5, "Hf181–O199": 2.12, "Hf181–O213": 2.14, "O212–N264": 1.38}, "broken_bonds_angstrom": {"Ga9–O241": 3.2, "Zn37–O210": 3.14, "Zn45–O242": 2.82, "Zn54–O69": 2.7, "Zn54–O255": 3.39, "O70–Hf153": 3.05, "O88–Hf152": 2.96, "O114–Hf165": 3.19, "O135–Hf149": 3.74, "O135–Hf164": 3.04, "O135–Hf166": 3.6, "Hf144–O212": 3.43, "Hf146–O212": 3.85, "Hf147–O202": 3.05, "Hf147–O229": 3.52, "Hf155–O186": 3.54, "Hf160–O227": 2.99, "Hf181–O251": 3.48}}, {"eV_higher": 0.14, "net_spin_moment_mu_B": 1, "new_bonds_angstrom": {"Zn45–O108": 2.04, "Zn54–O120": 1.97, "O80–Hf167": 2.45, "O82–Hf176": 2.38, "O94–Hf173": 2.79, "O125–Hf181": 2.32, "O135–N264": 1.4, "O136–Hf164": 2.73, "Hf146–O255": 2.17, "Hf146–N264": 2.37, "Hf151–O231": 2.29, "Hf155–O202": 2.31, "Hf158–O210": 2.38, "Hf171–O227": 2.19, "Hf179–O188": 2.27, "Hf179–O198": 2.27, "Hf180–O214": 2.6, "Hf180–O227": 2.43, "Hf181–O199": 2.09, "Hf181–O213": 2.1, "Hf183–O253": 2.12, "O212–N264": 1.31}, "broken_bonds_angstrom": {"Ga9–O241": 3.0, "Zn37–O210": 3.13, "Zn45–O242": 2.99, "Zn54–O69": 2.8, "Zn54–O206": 2.5, "Zn54–O255": 3.32, "O70–Hf153": 3.12, "O75–Hf165": 2.96, "O88–Hf152": 2.97, "O119–Hf171": 3.42, "O135–Hf146": 3.28, "Hf144–O212": 2.85, "Hf146–O212": 3.21, "Hf147–O202": 3.11, "Hf147–O229": 3.64, "Hf155–O186": 3.42, "Hf160–O227": 3.3, "Hf171–O247": 3.05, "Hf180–O253": 2.95, "Hf181–O212": 3.58, "Hf181–O251": 3.63}}, {"eV_higher": 0.96, "net_spin_moment_mu_B": 1, "new_bonds_angstrom": {"Zn45–O108": 2.14, "Zn54–O120": 2.0, "O80–Hf167": 2.08, "O82–Hf176": 2.19, "O125–Hf181": 2.48, "O135–N264": 1.15, "O136–Hf164": 2.45, "O141–Hf177": 2.76, "Hf146–O255": 2.13, "Hf146–N264": 2.55, "Hf149–O227": 2.24, "Hf150–O243": 2.61, "Hf151–O231": 2.35, "Hf155–O202": 2.42, "Hf158–O210": 2.31, "Hf159–O212": 2.69, "Hf164–N264": 2.61, "Hf176–O241": 2.65, "Hf179–O198": 2.41, "Hf180–O214": 2.51, "Hf181–O199": 2.14, "Hf181–O213": 2.33}, "broken_bonds_angstrom": {"Ga9–O241": 3.19, "Zn37–O210": 3.16, "Zn45–O242": 2.85, "Zn54–O69": 2.71, "Zn54–O255": 3.44, "O70–Hf153": 2.92, "O80–Hf159": 3.1, "O114–Hf165": 3.27, "O135–Hf146": 3.26, "O135–Hf149": 3.22, "O135–Hf164": 3.18, "O135–Hf166": 4.31, "Hf144–O212": 3.55, "Hf146–O212": 4.55, "Hf147–O202": 3.07, "Hf147–O229": 3.5, "Hf150–O196": 3.11, "Hf155–O186": 3.5, "Hf160–O227": 2.94, "Hf181–O251": 3.41}}]}}, {"charge": "+3", "formation_energy_eV": {"HSE06": -1.76, "HISS": -3.08, "r²SCAN": 1.06}, "in_HSE06": {"net_spin_moment_mu_B": 2, "atoms": [{"atom": "N264", "bonds_angstrom": {"O212": 1.236, "Hf164": 2.33}, "bond_angles_degrees": [131.3], "iao_charge": -0.11}, {"atom": "O212", "bonds_angstrom": {"N264": 1.236, "Hf152": 2.257, "Hf181": 2.639}, "bond_angles_degrees": [95.8, 112.7, 125.2], "iao_charge": -0.29, "iao_charge_in_the_clean_stack": -0.79}, {"atom": "Ga3", "bonds_angstrom": {"O110": 1.825, "O130": 1.885, "O204": 1.912, "O67": 1.982}, "bond_angles_degrees": [92.4, 99.8, 106.4, 115.2, 118.1, 118.5], "iao_charge": 1.01, "iao_charge_in_the_clean_stack": 1.01}, {"atom": "O193", "bonds_angstrom": {"Zn51": 1.854, "Zn61": 1.926, "Zn42": 1.93}, "bond_angles_degrees": [97.8, 108.6, 113.3], "iao_charge": -1.32, "iao_charge_in_the_clean_stack": -1.21}, {"atom": "Ga9", "bonds_angstrom": {"O92": 1.811, "O91": 1.834, "O122": 1.851, "O83": 1.853}, "bond_angles_degrees": [101.0, 104.0, 104.5, 108.5, 113.4, 123.0], "iao_charge": 0.98, "iao_charge_in_the_clean_stack": 0.96}, {"atom": "O241", "bonds_angstrom": {"Zn32": 1.994, "Hf167": 2.037, "Hf169": 2.218}, "bond_angles_degrees": [103.9, 114.1, 136.6], "iao_charge": -0.93, "iao_charge_in_the_clean_stack": -0.92}, {"atom": "Zn37", "bonds_angstrom": {"O117": 1.971, "O137": 1.986, "O220": 2.021, "O127": 2.051}, "bond_angles_degrees": [99.4, 104.3, 105.9, 109.9, 113.4, 122.4], "iao_charge": 1.48, "iao_charge_in_the_clean_stack": 1.5}, {"atom": "O210", "bonds_angstrom": {"Hf175": 1.971, "Hf182": 2.021, "Hf158": 2.301}, "bond_angles_degrees": [99.9, 104.1, 145.6], "iao_charge": -0.75, "iao_charge_in_the_clean_stack": -0.84}], "new_bonds_angstrom": {"Ga3–O67": 1.98, "Zn45–O108": 2.03, "Zn54–O120": 2.0, "O80–Hf167": 2.41, "O82–Hf176": 2.35, "O125–Hf181": 2.32, "Hf146–O255": 2.1, "Hf151–O231": 2.34, "Hf155–O202": 2.26, "Hf158–O210": 2.3, "Hf164–N264": 2.33, "Hf171–O227": 2.16, "Hf179–O188": 2.33, "Hf179–O198": 2.26, "Hf180–O227": 2.36, "Hf181–O199": 2.14, "Hf181–O213": 2.09, "Hf183–O253": 2.13, "O212–N264": 1.24}, "broken_bonds_angstrom": {"Ga3–O193": 2.62, "Ga9–O241": 2.93, "Zn37–O210": 3.19, "Zn45–O242": 2.96, "Zn54–O69": 2.69, "Zn54–O255": 3.32, "O70–Hf153": 3.15, "O119–Hf171": 3.47, "O135–Hf146": 3.88, "Hf144–O212": 3.43, "Hf146–O212": 3.75, "Hf147–O202": 2.94, "Hf147–O229": 3.59, "Hf155–O186": 3.53, "Hf160–O227": 3.37, "Hf171–O247": 3.01, "Hf180–O253": 2.91, "Hf181–O251": 3.65}, "largest_move_of_a_host_atom_angstrom": {"within 5 Å": 1.73, "beyond": 1.12}, "hirshfeld_spins": {"N264": 1.16, "O212": 0.51}, "hyperfine_couplings_MHz": [{"atom": "O212", "isotope": "O-17", "isotropic": -23.1, "principal_values": [-52.2, -38.6, 21.6]}, {"atom": "N264", "isotope": "N-14", "isotropic": 23.8, "principal_values": [-13.4, 40.7, 44.0]}, {"atom": "Hf164", "isotope": "Hf-177", "isotropic": 18.0, "principal_values": [14.6, 15.2, 24.3]}, {"atom": "Hf152", "isotope": "Hf-177", "isotropic": 16.6, "principal_values": [14.9, 15.6, 19.3]}], "localised_orbitals": [{"eV": -0.02, "spin": "up", "filling": 1.0, "share_on_the_near_atoms": 0.83, "largest_shares": {"N264": 0.42, "O212": 0.25, "O233": 0.07}}, {"eV": 0.34, "spin": "up", "filling": 1.0, "share_on_the_near_atoms": 0.93, "largest_shares": {"N264": 0.48, "O212": 0.31}}, {"eV": 3.8, "spin": "down", "filling": 0.0, "share_on_the_near_atoms": 0.93, "largest_shares": {"N264": 0.52, "O212": 0.2}}, {"eV": 4.13, "spin": "down", "filling": 0.0, "share_on_the_near_atoms": 0.91, "largest_shares": {"N264": 0.47, "O212": 0.2}}], "included_correction_for_periodic_images_eV": 0.33, "near_atoms_angstrom": {"N264": [-0.2, -0.39, 0.1], "O212": [0.46, -1.43, 0.19], "Hf164": [-1.78, 0.3, -1.46], "O237": [1.06, -0.15, 2.38], "O258": [2.62, 0.25, 0.0], "O184": [-1.91, 1.91, -0.15], "O233": [0.43, -1.08, -2.45], "O224": [0.02, 2.1, 1.86], "O194": [0.96, 2.63, -0.61], "Hf178": [1.95, 1.74, 1.18], "Hf181": [2.22, -0.79, -1.67], "O135": [-2.92, -0.75, 0.01], "O77": [-0.81, 1.67, -2.63], "Hf146": [-0.91, 0.58, 3.05], "Hf152": [1.44, -2.2, 2.07], "Hf153": [-0.64, 3.42, 0.28], "O219": [-2.23, -1.62, -2.19], "Hf158": [1.03, 2.85, -2.74], "Hf182": [1.08, -0.07, -4.29], "O108": [0.02, -0.1, 4.73], "O210": [0.76, 1.86, -4.79], "O117": [2.07, -0.46, -6.06], "Hf167": [2.57, -2.79, -5.37], "Hf175": [1.17, 3.3, -6.08], "O127": [-0.8, -0.42, -7.14], "Zn42": [3.05, -2.01, 6.54], "Zn32": [4.02, -0.14, -6.36], "Hf169": [-4.48, -2.5, -5.51], "Zn37": [1.06, 0.31, -7.57], "O241": [4.39, -2.06, -5.94], "O220": [1.08, 2.29, -7.97], "O137": [1.7, -0.7, -9.15], "O193": [4.22, -2.48, 8.0], "O91": [-4.48, -3.32, -7.6], "Zn51": [-5.32, -1.34, 7.98], "O92": [4.71, -0.83, -8.48], "Zn61": [4.65, -4.27, 7.42], "O122": [3.8, -3.61, -9.01], "Ga9": [5.27, -2.54, -8.69], "O204": [2.36, -2.18, 10.1], "O130": [3.67, -4.97, 9.04], "Ga3": [3.64, -3.58, 10.31], "O83": [-4.82, -2.51, -10.31], "O110": [5.22, -3.08, 11.08], "O67": [2.58, -4.45, 11.74]}}, "higher_forms_without_the_electronic_search": {"HSE06": [{"eV_higher": 0.1, "net_spin_moment_mu_B": 0, "new_bonds_angstrom": {"Ga3–O67": 1.98, "Zn45–O108": 2.04, "Zn54–O120": 1.99, "O80–Hf167": 2.37, "O82–Hf176": 2.37, "O125–Hf181": 2.33, "Hf146–O255": 2.17, "Hf146–N264": 2.5, "Hf151–O231": 2.35, "Hf155–O202": 2.27, "Hf158–O210": 2.33, "Hf164–N264": 2.35, "Hf171–O227": 2.16, "Hf179–O188": 2.32, "Hf179–O198": 2.24, "Hf180–O227": 2.36, "Hf181–O199": 2.1, "Hf181–O213": 2.08, "Hf183–O253": 2.13, "O212–N264": 1.22}, "broken_bonds_angstrom": {"Ga3–O193": 2.67, "Ga9–O241": 2.99, "Zn37–O210": 3.16, "Zn45–O242": 2.86, "Zn54–O69": 2.71, "Zn54–O255": 3.37, "O70–Hf153": 3.17, "O119–Hf171": 3.48, "O135–Hf146": 3.7, "Hf144–O212": 3.36, "Hf146–O212": 3.21, "Hf147–O202": 3.04, "Hf147–O229": 3.6, "Hf155–O186": 3.46, "Hf160–O227": 3.34, "Hf171–O247": 3.18, "Hf180–O253": 2.92, "Hf181–O212": 3.05, "Hf181–O251": 3.66}}], "r²SCAN": [{"eV_higher": 0.12, "net_spin_moment_mu_B": 0, "new_bonds_angstrom": {"Zn45–O108": 2.05, "Zn54–O120": 1.99, "O80–Hf167": 2.38, "O82–Hf176": 2.38, "O125–Hf181": 2.34, "Hf146–O255": 2.18, "Hf146–N264": 2.5, "Hf151–O231": 2.34, "Hf155–O202": 2.28, "Hf158–O210": 2.35, "Hf164–N264": 2.34, "Hf171–O227": 2.16, "Hf179–O188": 2.31, "Hf179–O198": 2.27, "Hf180–O227": 2.38, "Hf181–O199": 2.1, "Hf181–O213": 2.08, "Hf183–O253": 2.13, "O212–N264": 1.24}, "broken_bonds_angstrom": {"Ga9–O241": 2.99, "Zn37–O210": 3.15, "Zn45–O242": 2.91, "Zn54–O69": 2.72, "Zn54–O255": 3.37, "O70–Hf153": 3.17, "O119–Hf171": 3.48, "O135–Hf146": 3.67, "Hf144–O212": 3.34, "Hf146–O212": 3.21, "Hf147–O202": 3.09, "Hf147–O229": 3.63, "Hf155–O186": 3.47, "Hf160–O227": 3.32, "Hf171–O247": 3.16, "Hf180–O253": 2.91, "Hf181–O212": 3.06, "Hf181–O251": 3.63}}, {"net_spin_moment_mu_B": 0, "new_bonds_angstrom": {"O82–Hf176": 2.24, "O125–Hf181": 2.44, "O135–N264": 1.46, "O136–Hf164": 2.7, "Hf144–N264": 2.59, "Hf149–O227": 2.76, "Hf158–O210": 2.42, "Hf179–O198": 2.39, "Hf181–O199": 2.17, "Hf181–O213": 2.23, "O212–N264": 1.41}, "broken_bonds_angstrom": {"Ga9–O241": 2.81, "Zn37–O210": 3.07, "O135–Hf149": 3.55, "O135–Hf166": 3.96, "Hf144–O212": 3.32, "Hf146–O212": 3.55, "Hf155–O186": 2.87, "Hf181–O251": 3.49}}, {"eV_higher": 0.58, "net_spin_moment_mu_B": 0, "new_bonds_angstrom": {"O82–Hf176": 2.46, "O125–Hf181": 2.28, "O135–N264": 1.45, "O136–Hf164": 2.32, "Hf146–N264": 2.2, "Hf164–N264": 2.09, "Hf179–O198": 2.38, "Hf181–O199": 2.13, "Hf181–O213": 2.19, "O184–N264": 1.43}, "broken_bonds_angstrom": {"Ga3–O67": 2.76, "Ga9–O241": 2.76, "O135–Hf149": 3.02, "Hf181–O212": 4.13, "Hf181–O251": 3.62}}, {"eV_higher": 0.61, "net_spin_moment_mu_B": 0, "new_bonds_angstrom": {"Zn45–O108": 2.13, "Zn54–O120": 2.02, "O80–Hf167": 2.25, "O82–Hf176": 2.5, "O125–Hf181": 2.64, "O135–N264": 1.41, "O141–Hf177": 2.74, "Hf146–O255": 2.2, "Hf149–O227": 2.26, "Hf151–O231": 2.37, "Hf155–O202": 2.41, "Hf158–O210": 2.32, "Hf164–N264": 2.3, "Hf176–O241": 2.59, "Hf178–N264": 2.44, "Hf179–O198": 2.4, "Hf180–O214": 2.48, "Hf181–O199": 2.14, "Hf181–O213": 2.11, "O212–N264": 1.49}, "broken_bonds_angstrom": {"Ga3–O67": 2.62, "Ga9–O241": 3.25, "Zn37–O210": 3.16, "Zn45–O242": 2.68, "Zn54–O69": 2.58, "Zn54–O255": 3.39, "O70–Hf153": 3.15, "O114–Hf165": 3.29, "O135–Hf149": 3.87, "O135–Hf166": 3.64, "Hf144–O212": 3.48, "Hf146–O212": 3.75, "Hf147–O202": 2.93, "Hf147–O229": 3.3, "Hf155–O186": 3.53, "Hf160–O227": 2.96, "Hf181–O251": 3.44}}, {"eV_higher": 0.79, "net_spin_moment_mu_B": 0, "new_bonds_angstrom": {"Zn54–O120": 1.99, "O80–Hf167": 2.07, "O82–Hf176": 2.16, "O135–N264": 1.43, "O141–Hf177": 2.61, "Hf146–O255": 2.2, "Hf149–O227": 2.23, "Hf150–O243": 2.76, "Hf151–O231": 2.4, "Hf155–O202": 2.62, "Hf158–O210": 2.26, "Hf159–O212": 2.2, "Hf176–O241": 2.68, "Hf178–N264": 2.29, "Hf179–O188": 2.36, "Hf179–O198": 2.22, "Hf180–O214": 2.33, "Hf181–O199": 2.28, "Hf181–O213": 2.39, "Hf181–N264": 2.37, "O237–N264": 1.45}, "broken_bonds_angstrom": {"Ga9–O241": 3.21, "Zn37–O210": 3.24, "Zn54–O69": 2.87, "Zn54–O255": 3.58, "O70–Hf153": 3.31, "O70–Hf157": 3.12, "O80–Hf159": 3.21, "O114–Hf165": 3.33, "O135–Hf149": 3.83, "O135–Hf166": 3.88, "Hf144–O212": 3.38, "Hf146–O212": 4.62, "Hf147–O229": 3.13, "Hf150–O196": 3.06, "Hf155–O186": 3.43, "Hf177–O260": 3.64, "Hf179–O237": 3.24, "Hf181–O251": 3.36}}, {"eV_higher": 1.02, "net_spin_moment_mu_B": 0, "new_bonds_angstrom": {"O82–Hf176": 2.24, "O125–Hf181": 2.39, "O136–Hf164": 2.6, "Hf146–O184": 2.5, "Hf146–N264": 2.19, "Hf152–N264": 2.21, "Hf155–O202": 2.73, "Hf158–O210": 2.38, "Hf179–O198": 2.39, "Hf180–O214": 2.56, "Hf181–O199": 2.17, "Hf181–O213": 2.25, "O212–N264": 1.4, "O237–N264": 1.48}, "broken_bonds_angstrom": {"Ga9–O241": 2.72, "Zn37–O210": 3.13, "O135–Hf166": 3.58, "Hf144–O212": 3.7, "Hf146–O212": 3.36, "Hf146–O237": 3.14, "Hf155–O186": 3.12, "Hf181–O251": 3.5}}, {"eV_higher": 1.28, "net_spin_moment_mu_B": 2, "new_bonds_angstrom": {"O82–Hf176": 2.44, "O125–Hf181": 2.25, "O133–Hf166": 2.53, "Hf146–O184": 2.53, "Hf146–N264": 2.35, "Hf155–O202": 2.56, "Hf158–O210": 2.36, "Hf164–N264": 2.49, "Hf179–O198": 2.52, "Hf181–O199": 2.13, "Hf181–O213": 2.12, "Hf181–N264": 2.84, "O212–N264": 1.26}, "broken_bonds_angstrom": {"Ga9–O241": 2.71, "Zn37–O210": 3.17, "O70–Hf153": 2.96, "Hf144–O212": 3.19, "Hf146–O237": 3.2, "Hf155–O186": 3.19, "Hf166–O207": 2.99, "Hf181–O212": 3.25, "Hf181–O251": 3.65}}]}}, {"charge": "+2", "formation_energy_eV": {"HISS": -0.4, "r²SCAN": 2.33}, "in_HSE06": {"net_spin_moment_mu_B": 1, "atoms": [{"atom": "N264", "bonds_angstrom": {"O212": 1.353, "Hf164": 2.274, "Hf146": 2.475}, "bond_angles_degrees": [115.9, 118.0, 125.7]}, {"atom": "Ga9", "bonds_angstrom": {"O92": 1.807, "O91": 1.833, "O122": 1.849, "O83": 1.85}, "bond_angles_degrees": [102.1, 104.5, 106.0, 108.0, 112.8, 121.9], "iao_charge": 0.98, "iao_charge_in_the_clean_stack": 0.96}, {"atom": "O241", "bonds_angstrom": {"Zn32": 1.992, "Hf167": 2.031, "Hf169": 2.237}, "bond_angles_degrees": [105.4, 113.8, 138.2], "iao_charge": -0.93, "iao_charge_in_the_clean_stack": -0.92}, {"atom": "Zn37", "bonds_angstrom": {"O117": 1.973, "O137": 1.991, "O220": 2.03, "O127": 2.043}, "bond_angles_degrees": [99.9, 104.9, 105.5, 109.0, 113.5, 122.5], "iao_charge": 1.48, "iao_charge_in_the_clean_stack": 1.5}, {"atom": "O210", "bonds_angstrom": {"Hf175": 1.965, "Hf182": 2.008, "Hf158": 2.298}, "bond_angles_degrees": [99.2, 104.6, 148.9], "iao_charge": -0.74, "iao_charge_in_the_clean_stack": -0.84}, {"atom": "Zn45", "bonds_angstrom": {"O249": 1.974, "O257": 1.996, "O198": 2.008, "O108": 2.04}, "bond_angles_degrees": [77.9, 90.0, 109.9, 110.9, 128.5, 130.6], "iao_charge": 1.51, "iao_charge_in_the_clean_stack": 1.5}, {"atom": "O242", "bonds_angstrom": {"Hf147": 2.068, "In17": 2.081, "Hf179": 2.168}, "bond_angles_degrees": [106.0, 118.9, 133.4], "iao_charge": -0.81, "iao_charge_in_the_clean_stack": -0.9}, {"atom": "Zn54", "bonds_angstrom": {"O260": 1.935, "O99": 1.962, "O120": 2.0, "O206": 2.258}, "bond_angles_degrees": [77.4, 85.2, 112.8, 113.5, 126.0, 132.5], "iao_charge": 1.51, "iao_charge_in_the_clean_stack": 1.54}], "new_bonds_angstrom": {"Zn45–O108": 2.04, "Zn54–O120": 2.0, "O80–Hf167": 2.33, "O82–Hf176": 2.4, "O125–Hf181": 2.63, "Hf146–O255": 2.25, "Hf146–N264": 2.47, "Hf151–O231": 2.37, "Hf155–O202": 2.28, "Hf158–O210": 2.3, "Hf164–N264": 2.27, "Hf171–O227": 2.16, "Hf179–O188": 2.35, "Hf179–O198": 2.28, "Hf180–O227": 2.33, "Hf181–O199": 2.17, "Hf181–O213": 2.11, "Hf183–O253": 2.11, "O212–N264": 1.35}, "broken_bonds_angstrom": {"Ga9–O241": 3.07, "Zn37–O210": 3.17, "Zn45–O242": 2.78, "Zn54–O69": 2.66, "Zn54–O255": 3.4, "O70–Hf153": 3.17, "O88–Hf152": 2.98, "O119–Hf171": 3.46, "O135–Hf146": 3.72, "Hf144–O212": 3.54, "Hf146–O212": 3.33, "Hf147–O202": 3.11, "Hf147–O229": 3.59, "Hf155–O186": 3.49, "Hf160–O227": 3.32, "Hf171–O247": 3.06, "Hf180–O253": 2.93, "Hf181–O251": 3.52}, "largest_move_of_a_host_atom_angstrom": {"within 5 Å": 1.45, "beyond": 1.1}, "hirshfeld_spins": {"N264": 0.63, "O212": 0.21}, "hyperfine_couplings_MHz": [{"atom": "N264", "isotope": "N-14", "isotropic": 31.9, "principal_values": [-6.7, -3.3, 105.8]}, {"atom": "O212", "isotope": "O-17", "isotropic": -27.4, "principal_values": [-101.6, 8.4, 11.0]}, {"atom": "O135", "isotope": "O-17", "isotropic": -13.7, "principal_values": [-22.9, -9.2, -9.0]}, {"atom": "Hf164", "isotope": "Hf-177", "isotropic": -19.6, "principal_values": [-21.2, -20.1, -17.4]}], "localised_orbitals": [{"eV": 0.73, "spin": "up", "filling": 1.0, "share_on_the_near_atoms": 0.9, "largest_shares": {"N264": 0.5, "O212": 0.23}}, {"eV": 1.05, "spin": "up", "filling": 1.0, "share_on_the_near_atoms": 0.94, "largest_shares": {"N264": 0.5, "O212": 0.29}}, {"eV": 1.07, "spin": "down", "filling": 1.0, "share_on_the_near_atoms": 0.91, "largest_shares": {"N264": 0.5, "O212": 0.22}}, {"eV": 4.44, "spin": "down", "filling": 0.0, "share_on_the_near_atoms": 0.83, "largest_shares": {"N264": 0.44, "O212": 0.15}}], "included_correction_for_periodic_images_eV": 0.01, "near_atoms_angstrom": {"N264": [-0.34, 0.45], "O212": [0.54, -1.29, 0.28], "Hf164": [-1.6, 0.21, -1.41], "O233": [0.22, -0.98, -2.32], "Hf181": [2.03, -0.83, -1.52], "O258": [2.66, 0.3, 0.0], "O184": [-1.85, 1.93, -0.16], "O237": [1.26, -0.09, 2.39], "O224": [0.09, 2.12, 1.82], "O194": [1.02, 2.66, -0.61], "Hf146": [-0.87, 0.45, 2.75], "Hf178": [2.03, 1.77, 1.21], "O135": [-2.98, -0.74, -0.06], "O77": [-0.75, 1.65, -2.64], "Hf153": [-0.59, 3.44], "O219": [-2.3, -1.6, -2.23], "Hf158": [1.05, 2.84, -2.72], "Hf182": [1.06, -0.08, -4.23], "O108": [0.0, -0.08, 4.57], "Hf179": [2.24, 0.13, 4.3], "Hf147": [0.34, 3.43, 3.49], "O210": [0.82, 1.84, -4.78], "O242": [1.35, 2.07, 4.68], "O206": [-2.65, -4.52, 2.22], "O117": [2.05, -0.48, -6.0], "O120": [-2.14, -3.49, 4.87], "Hf167": [2.53, -2.81, -5.31], "Zn45": [0.19, 6.55], "O257": [-1.11, -1.15, 6.59], "O99": [0.08, 5.09, 4.58], "O198": [2.08, -0.3, 6.53], "O260": [-3.29, 4.57, 3.93], "Zn54": [-1.73, -5.3, 4.13], "Hf175": [1.18, 3.28, -6.07], "O127": [-0.81, -0.45, -7.14], "In17": [1.89, 3.11, 6.4], "Zn32": [3.99, -0.14, -6.29], "Hf169": [-4.49, -2.51, -5.49], "O241": [4.34, -2.04, -5.82], "Zn37": [1.06, 0.28, -7.53], "O249": [0.11, 2.14, 7.42], "O220": [1.08, 2.27, -7.96], "O137": [1.69, -0.73, -9.13], "O91": [-4.5, -3.34, -7.59], "O92": [4.69, -0.87, -8.46], "O122": [3.78, -3.64, -8.98], "Ga9": [5.26, -2.57, -8.7], "O83": [-4.83, -2.52, -10.31]}}, "higher_forms_without_the_electronic_search": {"r²SCAN": [{"eV_higher": 0.52, "net_spin_moment_mu_B": 1, "new_bonds_angstrom": {"O80–Hf167": 2.47, "O82–Hf176": 2.35, "O125–Hf181": 2.5, "O133–Hf166": 2.68, "Hf146–N264": 2.19, "Hf155–O202": 2.39, "Hf158–O210": 2.3, "Hf164–N264": 2.32, "Hf171–O227": 2.27, "Hf179–O198": 2.38, "Hf181–O199": 2.17, "Hf181–O213": 2.13, "O212–N264": 1.35}, "broken_bonds_angstrom": {"Ga3–O67": 2.66, "Ga9–O241": 2.94, "Zn37–O210": 3.14, "O70–Hf153": 2.93, "O119–Hf171": 3.08, "O135–Hf146": 3.09, "Hf144–O212": 3.38, "Hf146–O212": 3.1, "Hf155–O186": 3.28, "Hf160–O227": 3.12, "Hf166–O207": 3.1, "Hf181–O251": 3.52}}, {"eV_higher": 0.71, "net_spin_moment_mu_B": 1, "new_bonds_angstrom": {"O80–Hf167": 2.75, "O82–Hf176": 2.4, "O125–Hf181": 2.54, "O133–Hf166": 2.52, "Hf146–O184": 2.42, "Hf155–O202": 2.53, "Hf158–O210": 2.34, "Hf164–N264": 2.54, "Hf171–O227": 2.42, "Hf179–O198": 2.53, "Hf181–O199": 2.22, "Hf181–O213": 2.11, "Hf181–N264": 2.38, "O212–N264": 1.37}, "broken_bonds_angstrom": {"Ga9–O241": 2.83, "Zn37–O210": 3.13, "O70–Hf153": 3.02, "Hf144–O212": 3.01, "Hf146–O237": 3.14, "Hf155–O186": 3.07, "Hf160–O227": 2.84, "Hf166–O207": 3.08, "Hf181–O212": 3.33, "Hf181–O251": 3.54}}, {"eV_higher": 0.92, "net_spin_moment_mu_B": 1, "new_bonds_angstrom": {"O80–Hf167": 2.42, "O82–Hf176": 2.34, "O108–Hf152": 2.62, "O133–Hf166": 2.55, "O136–Hf164": 2.79, "Hf146–O184": 2.4, "Hf146–N264": 2.26, "Hf155–O202": 2.79, "Hf158–O210": 2.33, "Hf164–N264": 2.48, "Hf178–N264": 2.63, "Hf179–O198": 2.69, "Hf180–O214": 2.49, "Hf181–O199": 2.18, "Hf181–O213": 2.16, "O212–N264": 1.37}, "broken_bonds_angstrom": {"Ga9–O241": 2.95, "Zn37–O210": 3.12, "O70–Hf153": 3.0, "O135–Hf166": 2.96, "Hf144–O212": 3.52, "Hf146–O212": 2.88, "Hf146–O237": 3.37, "Hf155–O186": 3.27, "Hf181–O251": 3.39}}, {"eV_higher": 0.97, "net_spin_moment_mu_B": 1, "new_bonds_angstrom": {"Zn54–O120": 2.07, "O80–Hf167": 2.42, "O82–Hf176": 2.37, "O125–Hf181": 2.62, "O133–Hf166": 2.54, "Hf146–O184": 2.36, "Hf146–O255": 2.13, "Hf155–O202": 2.39, "Hf158–O210": 2.29, "Hf164–N264": 2.28, "Hf171–O227": 2.26, "Hf179–O198": 2.43, "Hf180–O214": 2.57, "Hf181–O199": 2.23, "Hf181–O213": 2.09, "Hf181–N264": 2.32, "O212–N264": 1.35}, "broken_bonds_angstrom": {"Ga9–O241": 2.92, "Zn37–O210": 3.21, "Zn54–O69": 2.74, "Zn54–O255": 3.34, "O70–Hf153": 3.27, "O88–Hf152": 3.08, "O133–Hf146": 2.88, "O135–Hf146": 3.16, "Hf144–O212": 3.65, "Hf146–O237": 3.35, "Hf155–O186": 3.25, "Hf166–O207": 3.26, "Hf171–O247": 3.04, "Hf181–O212": 3.43, "Hf181–O251": 3.55}}, {"eV_higher": 1.15, "net_spin_moment_mu_B": 1, "new_bonds_angstrom": {"O80–Hf167": 2.46, "O82–Hf176": 2.35, "O125–Hf181": 2.17, "O133–Hf166": 2.71, "Hf158–O210": 2.46, "Hf164–N264": 2.3, "Hf171–O227": 2.33, "Hf179–O198": 2.39, "Hf181–O199": 2.2, "Hf181–O213": 2.09, "Hf181–N264": 2.18, "O233–N264": 1.39}, "broken_bonds_angstrom": {"Ga3–O67": 2.8, "Ga9–O241": 2.81, "Zn37–O210": 3.02, "O70–Hf153": 2.84, "O119–Hf171": 3.2, "Hf160–O227": 3.09, "Hf164–O233": 2.96, "Hf166–O207": 2.84, "Hf168–O218": 3.12, "Hf181–O212": 4.21, "Hf181–O251": 3.83}}]}}, {"charge": "+1", "formation_energy_eV": {"HSE06": 2.95, "HISS": 2.67, "r²SCAN": 3.97}, "in_HSE06": {"net_spin_moment_mu_B": 0, "atoms": [{"atom": "N264", "bonds_angstrom": {"O212": 1.482, "Hf146": 2.147, "Hf181": 2.312, "Hf164": 2.328, "Hf178": 2.429}, "iao_charge": -0.56}, {"atom": "Ga9", "bonds_angstrom": {"O92": 1.808, "O91": 1.834, "O122": 1.846, "O83": 1.848}, "bond_angles_degrees": [102.2, 102.8, 105.9, 107.9, 112.6, 123.4], "iao_charge": 0.98, "iao_charge_in_the_clean_stack": 0.96}, {"atom": "O241", "bonds_angstrom": {"Zn32": 1.997, "Hf167": 2.03, "Hf169": 2.24}, "bond_angles_degrees": [105.6, 113.1, 137.1], "iao_charge": -0.93, "iao_charge_in_the_clean_stack": -0.92}, {"atom": "Zn37", "bonds_angstrom": {"O117": 1.976, "O137": 1.992, "O220": 2.036, "O127": 2.038}, "bond_angles_degrees": [99.9, 103.8, 104.4, 108.6, 113.7, 124.3], "iao_charge": 1.48, "iao_charge_in_the_clean_stack": 1.5}, {"atom": "O210", "bonds_angstrom": {"Hf175": 1.964, "Hf182": 2.022, "Hf158": 2.306}, "bond_angles_degrees": [98.5, 103.0, 151.0], "iao_charge": -0.75, "iao_charge_in_the_clean_stack": -0.84}, {"atom": "O70", "bonds_angstrom": {"Hf177": 1.997, "Hf151": 2.165, "Hf157": 2.269}, "bond_angles_degrees": [102.2, 105.2, 142.6], "iao_charge": -0.79, "iao_charge_in_the_clean_stack": -0.83}, {"atom": "Hf153", "bonds_angstrom": {"O115": 1.993, "O194": 2.017, "O69": 2.037, "O184": 2.077, "O224": 2.165, "O200": 2.193}, "iao_charge": 1.48, "iao_charge_in_the_clean_stack": 1.52}, {"atom": "O88", "bonds_angstrom": {"Hf171": 2.021, "Hf155": 2.071, "Hf180": 2.139}, "bond_angles_degrees": [105.8, 109.4, 143.5], "iao_charge": -0.77, "iao_charge_in_the_clean_stack": -0.78}], "new_bonds_angstrom": {"O80–Hf167": 2.34, "O82–Hf176": 2.38, "O108–Hf152": 2.57, "O133–Hf166": 2.37, "Hf146–O184": 2.42, "Hf146–N264": 2.15, "Hf155–O202": 2.59, "Hf158–O210": 2.31, "Hf164–N264": 2.33, "Hf171–O227": 2.59, "Hf178–N264": 2.43, "Hf179–O198": 2.66, "Hf181–O199": 2.29, "Hf181–O213": 2.15, "Hf181–N264": 2.31, "O212–N264": 1.48}, "broken_bonds_angstrom": {"Ga9–O241": 2.99, "Zn37–O210": 3.11, "O70–Hf153": 3.04, "O88–Hf152": 2.97, "Hf144–O212": 3.48, "Hf146–O237": 3.2, "Hf155–O186": 3.24, "Hf166–O207": 3.05, "Hf181–O251": 3.42}, "largest_move_of_a_host_atom_angstrom": {"within 5 Å": 1.32, "beyond": 0.75}, "localised_orbitals": [{"eV": 0.22, "spin": "both", "filling": 1.0, "share_on_the_near_atoms": 0.8, "largest_shares": {"N264": 0.4, "O212": 0.14}}, {"eV": 0.54, "spin": "both", "filling": 1.0, "share_on_the_near_atoms": 0.87, "largest_shares": {"N264": 0.43, "O212": 0.21}}], "included_correction_for_periodic_images_eV": 0.05, "near_atoms_angstrom": {"N264": [0.39, -0.01, 0.0], "O212": [0.67, -1.42, 0.36], "Hf146": [-0.96, 0.11, 1.66], "Hf164": [-1.41, 0.12, -1.47], "O184": [-1.64, 1.7, -0.03], "O135": [-2.3, -0.82, 0.28], "Hf181": [1.95, -0.94, -1.43], "O233": [0.2, -1.13, -2.39], "Hf178": [2.01, 1.52, 0.96], "O224": [0.11, 1.97, 1.88], "O194": [1.1, 2.61, -0.63], "O258": [2.95, 0.14, -0.15], "O237": [2.19, -0.22, 2.15], "O77": [-0.65, 1.63, -2.62], "O108": [-0.01, -0.59, 3.36], "Hf153": [-0.49, 3.38, 0.35], "O219": [-2.3, -1.69, -2.18], "Hf158": [1.15, 2.76, -2.73], "Hf182": [1.12, -0.17, -4.23], "Hf157": [-3.47, 2.73, -0.58], "O115": [-1.99, 4.22, -0.65], "O70": [-3.24, 3.23, 1.62], "O69": [-0.66, 4.58, 1.98], "O210": [0.9, 1.76, -4.79], "O200": [0.31, 5.26, -0.46], "Hf151": [-3.19, 2.33, 3.59], "O117": [2.1, -0.55, -6.01], "O88": [2.59, -4.51, 3.71], "Hf180": [3.97, -2.97, 4.25], "Hf171": [3.19, -5.37, 1.97], "Hf167": [2.58, -2.88, -5.29], "Hf177": [-4.4, 4.83, 1.92], "Hf175": [1.24, 3.24, -6.04], "O127": [-0.76, -0.49, -7.15], "Hf155": [1.36, -4.77, 5.35], "Zn32": [4.04, -0.21, -6.29], "Hf169": [-4.46, -2.58, -5.49], "Zn37": [1.1, 0.26, -7.51], "O241": [4.38, -2.13, -5.86], "O220": [1.11, 2.25, -7.95], "O137": [1.72, -0.74, -9.11], "O91": [-4.47, -3.4, -7.58], "O92": [4.72, -0.89, -8.44], "O122": [3.8, -3.65, -8.96], "Ga9": [5.29, -2.59, -8.66], "O83": [-4.82, -2.52, -10.28]}}, "change of HSE06's formation energy in a cell of twice the area, eV": 0.08, "higher_forms_without_the_electronic_search": {"r²SCAN": [{"eV_higher": 0.05, "net_spin_moment_mu_B": 0, "new_bonds_angstrom": {"Zn54–O120": 2.3, "O80–Hf167": 2.36, "O82–Hf176": 2.34, "O108–Hf152": 2.43, "O133–Hf166": 2.28, "Hf146–O184": 2.4, "Hf146–N264": 2.13, "Hf155–O202": 2.6, "Hf158–O210": 2.32, "Hf164–N264": 2.33, "Hf171–O227": 2.49, "Hf178–N264": 2.41, "Hf179–O198": 2.59, "Hf180–O214": 2.24, "Hf181–O199": 2.29, "Hf181–O213": 2.15, "Hf181–N264": 2.28, "O212–N264": 1.51}, "broken_bonds_angstrom": {"Ga9–O241": 2.94, "Zn37–O210": 3.09, "Zn54–O69": 2.44, "O70–Hf153": 3.14, "O88–Hf152": 3.0, "O133–Hf146": 3.01, "Hf144–O212": 3.57, "Hf146–O237": 3.1, "Hf155–O186": 3.29, "Hf173–O207": 3.07, "Hf181–O251": 3.45}}, {"eV_higher": 0.18, "net_spin_moment_mu_B": 0, "new_bonds_angstrom": {"O80–Hf167": 2.4, "O82–Hf176": 2.36, "O94–Hf153": 2.76, "O133–Hf166": 2.67, "Hf146–N264": 2.21, "Hf155–O202": 2.5, "Hf158–O210": 2.29, "Hf164–N264": 2.26, "Hf171–O227": 2.29, "Hf178–N264": 2.49, "Hf179–O198": 2.36, "Hf180–O227": 2.47, "Hf181–O199": 2.37, "Hf181–O213": 2.13, "Hf181–N264": 2.34, "Hf183–O253": 2.26, "O212–N264": 1.53}, "broken_bonds_angstrom": {"Ga3–O67": 2.95, "Ga9–O241": 2.96, "Zn37–O210": 3.12, "O70–Hf153": 3.08, "O119–Hf171": 3.38, "Hf144–O212": 3.36, "Hf155–O186": 3.14, "Hf160–O227": 3.17, "Hf166–O207": 3.05, "Hf180–O253": 2.95, "Hf181–O251": 3.46}}, {"eV_higher": 0.45, "net_spin_moment_mu_B": 0, "new_bonds_angstrom": {"O82–Hf176": 2.44, "O108–Hf152": 2.62, "O133–Hf166": 2.75, "Hf146–O184": 2.72, "Hf146–N264": 2.12, "Hf164–N264": 2.37, "Hf171–O227": 2.72, "Hf178–N264": 2.4, "Hf181–N264": 2.18, "O212–N264": 1.55}, "broken_bonds_angstrom": {"O94–Hf178": 3.16, "Hf144–O212": 3.06, "Hf146–O237": 3.33, "Hf155–O186": 3.03}}, {"eV_higher": 0.65, "net_spin_moment_mu_B": 0, "new_bonds_angstrom": {"O80–Hf167": 2.42, "O82–Hf176": 2.34, "O108–Hf152": 2.39, "O125–Hf181": 2.75, "O133–Hf166": 2.59, "O136–Hf164": 2.74, "Hf146–O184": 2.37, "Hf146–N264": 2.27, "Hf152–N264": 2.19, "Hf155–O202": 2.46, "Hf158–O210": 2.38, "Hf171–O227": 2.34, "Hf179–O198": 2.47, "Hf181–O199": 2.27, "Hf181–O213": 2.16, "Hf181–N264": 2.29, "O212–N264": 1.5}, "broken_bonds_angstrom": {"Ga3–O67": 2.74, "Ga9–O241": 2.94, "Zn37–O210": 3.06, "O70–Hf153": 3.02, "O88–Hf152": 3.21, "Hf146–O237": 3.57, "Hf155–O186": 2.91, "Hf160–O227": 2.97, "Hf166–O207": 3.13, "Hf181–O212": 3.44, "Hf181–O251": 3.47}}, {"eV_higher": 1.01, "net_spin_moment_mu_B": 0, "new_bonds_angstrom": {"O82–Hf176": 2.42, "O133–Hf166": 2.4, "Hf146–O184": 2.75, "Hf146–N264": 2.28, "Hf155–O202": 2.63, "Hf158–O210": 2.2, "Hf164–N264": 2.36, "Hf178–N264": 2.32, "Hf179–O198": 2.5, "Hf181–O213": 2.36, "Hf181–N264": 2.22, "O194–N264": 1.54}, "broken_bonds_angstrom": {"Ga3–O67": 2.65, "Zn37–O210": 3.15, "Hf144–O212": 3.23, "Hf150–O196": 2.93, "Hf155–O186": 3.1, "Hf166–O207": 3.09, "Hf181–O251": 3.43}}, {"eV_higher": 1.06, "net_spin_moment_mu_B": 0, "new_bonds_angstrom": {"Hf146–N264": 2.36, "Hf164–N264": 2.37, "Hf178–N264": 2.22, "Hf179–O198": 2.67, "Hf181–N264": 2.13, "O258–N264": 1.55}, "broken_bonds_angstrom": {"O135–Hf166": 3.19, "Hf161–O251": 2.84}}]}}, {"charge": "0", "formation_energy_eV": {"HSE06": 5.66, "HISS": 5.82, "r²SCAN": 5.55}, "in_HSE06": {"net_spin_moment_mu_B": 1, "atoms": [{"atom": "N264", "bonds_angstrom": {"Hf181": 2.12, "Hf146": 2.121, "Hf164": 2.202, "Hf178": 2.368}, "bond_angles_degrees": [94.3, 99.7, 103.8, 106.5, 117.8, 136.1], "iao_charge": -0.68}], "new_bonds_angstrom": {"Hf146–N264": 2.12, "Hf164–N264": 2.2, "Hf178–N264": 2.37, "Hf181–N264": 2.12}, "largest_move_of_a_host_atom_angstrom": {"within 5 Å": 0.24, "beyond": 0.09}, "hirshfeld_spins": {"N264": 0.64, "O212": 0.1}, "hyperfine_couplings_MHz": [{"atom": "N264", "isotope": "N-14", "isotropic": 21.0, "principal_values": [-14.7, -14.1, 91.7]}, {"atom": "O212", "isotope": "O-17", "isotropic": -38.7, "principal_values": [-74.6, -20.9, -20.6]}, {"atom": "Hf181", "isotope": "Hf-177", "isotropic": 34.1, "principal_values": [28.3, 29.2, 44.7]}, {"atom": "O194", "isotope": "O-17", "isotropic": -11.4, "principal_values": [-27.2, -3.6, -3.5]}], "localised_orbitals": [{"eV": 2.79, "spin": "down", "filling": 0.0, "share_on_the_near_atoms": 0.91, "largest_shares": {"N264": 0.57, "O212": 0.09}}], "included_correction_for_periodic_images_eV": 0.0, "near_atoms_angstrom": {"N264": [0.0, 0.0, 0.0], "Hf181": [1.3, -1.5, -0.74], "Hf146": [-1.05, -0.4, 1.8], "Hf164": [-1.6, 0.23, -1.5], "Hf178": [1.75, 1.35, 0.85], "O212": [0.13, -2.22, 0.93], "O184": [-1.89, 1.76, -0.19], "O258": [2.57, -0.01, -0.49], "O224": [-0.03, 1.81, 1.9], "O135": [-2.59, -0.83, 0.21], "O194": [0.77, 2.57, -0.54], "O233": [0.61, -1.11, -2.5], "O237": [1.93, -0.57, 2.0], "O77": [-0.75, 1.64, -2.75], "O219": [-2.07, -1.72, -2.13], "Hf153": [-0.83, 3.37, 0.49], "O108": [-0.06, -0.69, 3.62]}}, "change of HSE06's formation energy in a cell of twice the area, eV": 0.0}, {"charge": "−1", "formation_energy_eV": {"HSE06": 7.24, "HISS": 7.97, "r²SCAN": 6.35}, "in_HSE06": {"net_spin_moment_mu_B": 0, "atoms": [{"atom": "N264", "bonds_angstrom": {"Hf181": 2.031, "Hf146": 2.082, "Hf164": 2.082, "Hf178": 2.247}, "bond_angles_degrees": [96.6, 103.0, 105.0, 107.1, 111.6, 132.9], "iao_charge": -0.89}], "new_bonds_angstrom": {"Hf146–N264": 2.08, "Hf164–N264": 2.08, "Hf178–N264": 2.25, "Hf181–N264": 2.03}, "largest_move_of_a_host_atom_angstrom": {"within 5 Å": 0.21, "beyond": 0.09}, "localised_orbitals": [{"eV": 0.47, "spin": "both", "filling": 1.0, "share_on_the_near_atoms": 0.69, "largest_shares": {"N264": 0.36, "O258": 0.07}}, {"eV": 0.67, "spin": "both", "filling": 1.0, "share_on_the_near_atoms": 0.81, "largest_shares": {"N264": 0.47}}], "included_correction_for_periodic_images_eV": 0.05, "near_atoms_angstrom": {"N264": [0.0, 0.01, -0.02], "Hf181": [1.2, -1.5, -0.68], "Hf146": [-1.01, -0.52, 1.72], "Hf164": [-1.49, -1.45], "Hf178": [1.65, 1.34, 0.73], "O212": [0.07, -2.4, 1.03], "O258": [2.57, -0.04, -0.52], "O224": [-0.04, 1.86, 1.87], "O184": [-1.92, 1.82, -0.24], "O135": [-2.6, -0.82, 0.2], "O237": [1.85, -0.66, 1.93], "O233": [0.6, -1.08, -2.49], "O194": [0.76, 2.7, -0.56], "O77": [-0.71, 1.66, -2.79], "O219": [-2.07, -1.68, -2.14], "Hf153": [-0.87, 3.41, 0.5], "O108": [-0.08, -0.72, 3.61]}}, "change of HSE06's formation energy in a cell of twice the area, eV": -0.01}], "to_add_to_HSE06's_formation_energies_eV": {"with O from amorphous HfO₂ that is in equilibrium with the element Hf": -5.2}, "agreement_of_the_functionals": {"formation_energies_of_one_sign": "5 of 7"}, "run_times": ["r²SCAN relaxation in our DFT code (263 atoms): 108 s on 16 vCPUs (AMD EPYC).", "search of the defect's forms with the learned potential PET-MAD, 2 runs (263 atoms): 237 to 281 s each on 16 vCPUs (AMD EPYC, Intel Xeon).", "r²SCAN single point with a search for lower states in our DFT code (263 atoms): 173 s on 32 vCPUs (AMD EPYC).", "r²SCAN rough single points on the proposed forms in our DFT code, 4 runs (263 atoms): 146 to 375 s each on 16 vCPUs (AMD EPYC 9755, Intel Xeon).", "r²SCAN relaxation in our DFT code, 50 runs (263 atoms): 12 to 51 s each on one H100.", "relaxations with a learned potential, and not DFT, 13 runs (263 atoms): 7 to 18 s each on one shared H100.", "r²SCAN single point with a search for lower states in our DFT code, 11 runs (263 atoms): 18 to 54 s each on one H100.", "HSE06 relaxation in our DFT code, 2 runs (263 to 526 atoms): 42 to 44 s each on one H200.", "HSE06 single point with a search for lower states in our DFT code (263 atoms): 1,211 s on 32 vCPUs (AMD EPYC).", "HSE06 relaxation in our DFT code, 17 runs (263 to 526 atoms): 26 to 221 s each on one H100.", "HSE06 single point with a search for lower states in our DFT code, 13 runs (263 atoms): 60 to 213 s each on one H100.", "HISS single point with a search for lower states in our DFT code, 7 runs (263 atoms): 76 to 238 s each on one H100.", "HISS single point with a search for lower states in our DFT code (263 atoms): 1,617 s on 32 vCPUs (AMD EPYC).", "TASK single point with a search for lower states in our DFT code, 7 runs (263 atoms): 19 to 38 s each on one H100.", "TASK single point with a search for lower states in our DFT code (263 atoms): 174 s on 32 vCPUs (AMD EPYC)."]}